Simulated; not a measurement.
{"formula": "FeGeOS", "space_group": "P2_12_12_1", "property": "effective masses", "method": {"name": "r²SCAN without spin–orbit coupling or phonons, as the bare bands' conductivity masses, averaged over each edge's carriers at 300 K", "program": "The DFT code and BoltzTraP2 26.3.1"}, "notes": ["A carrier's mass is the harmonic mean over directions.", "The distance to the next band is the least at one k-point, among the states within 0.1 eV of the edge.", "The masses are averaged over magnetic domains.", "The moments are held in their order, which a real crystal may have lost at 300 K. Another order, even of nearly the same energy, can halve or double a heavy mass.", "The remaining notes are on the crystal's structure and ground state.", "r²SCAN can choose the wrong magnetic order, or give one to a crystal that really has none."], "caution": "Some of these results are doubtful; see the notes after them.", "values": {"electron_mass_mₑ": 9.7, "electron_masses_by_direction_mₑ": {"along c": 6.7, "along a": 13, "along b": 13}, "electron_density_of_states_mass_mₑ": 9.9, "effective_density_of_conduction_states_at_300_K_per_cm3": 7.8e+20, "distance_to_the_next_conduction_band_of_its_spin_eV": 0.0, "hole_mass_mₑ": 1.8, "hole_masses_by_direction_mₑ": {"along a": 1.2, "along c": 1.7, "along b": 3.6}, "hole_density_of_states_mass_mₑ": 2.0, "effective_density_of_valence_states_at_300_K_per_cm3": 7.2e+19, "distance_to_the_next_valence_band_of_its_spin_eV": 0.1}, "structure": {"cell": {"a": 5.087, "b": 6.927, "c": 8.113}, "sites": [["Fe", "4a", 0.06, 0.1192, 0.087], ["Ge", "4a", 0.0638, 0.1459, 0.3938], ["O", "4a", 0.1136, 0.8504, 0.0098], ["S", "4a", 0.0787, 0.4018, 0.9313]], "relaxed_in": "r²SCAN", "starting_structure": "a calculated one from the Open Quantum Materials Database"}, "ground_state": {"method": "r²SCAN", "program": "dft", "energy_above_hull_meV_per_atom": 167, "magnetic_order": "antiferromagnetic"}, "notes_on_the_results": {"notes": ["The gap of these bands, 0.71 eV, is well under HSE06's, 2.25, but HSE06 can overstate the gaps of such compounds, so either may be the nearer.", "The magnetic cell is twice as large as the crystal's primitive cell. That folds the bands, so the next band can be the same one, brought from another wavevector.", "The remaining notes are on the crystal's structure and ground state.", "In its magnetic order, a distortion shifts atoms by up to 0.02 Å, which is averaged out in the structure that is given.", "Without a U, the gap in r²SCAN of a compound with moments on an open d shell can be several times too narrow."], "on_the_method": {"known_error": "We have no test on magnets or on bands as narrow as its electrons', whose masses depend strongly on the functional, and whose real carriers often hop as small polarons."}}, "run_times": {"this_property": ["r²SCAN single point with band energies, 6 runs (32 atoms, 72 k-points, spin-polarised): from 70 s (bands at 1 k-point) to 8.1 min (bands at 320 k-points) on 16 vCPUs (AMD EPYC), summing to 28 min.", "BoltzTraP2, band interpolation and Boltzmann transport (32 atoms, 24 bands, 478 irreducible k-points): 5 s on 4 vCPUs (AMD EPYC).", "Together these used 7.4 vCPU-hours."]}}